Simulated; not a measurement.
{"what": "The least recoil energy that knocks SiBr₃(SiH) off a surface, as in sputtering and in the ion step of plasma atomic layer etching", "surface": "bare Si(100), with buckled dimers (p(2×2)), then modified (added HBr: 8 in the cell, or 6.8 per nm²)", "kick": "It's given to the group SiBr₃(SiH), led by its Si, along the outward normal. All its atoms get the same velocity, whereas a real collision usually hits one. Of a recoil of the Si alone, only 9% would be the motion of the group as a whole, so its threshold could be quite different.", "series": "Other records change the material, its ending, the modifier, its coverage, the kicked atoms or the angle.", "method": "Born–Oppenheimer molecular dynamics in plane-wave PAW DFT, with r²SCAN in VASP, a cutoff of 400 eV and no dipole correction. It has a shifted 2×2 mesh, Gaussian smearing of 0.08 eV, whose free energy it follows, and the PAW files Br, H and Si.", "search": "The kicked atoms are given one common velocity, and the rest start still, at 0 K. Velocity Verlet moves them on VASP's forces, with no thermostat and a time step that keeps each move under about 0.1 Å. As bonds stretch, the electrons are solved again from spin-polarised starts, and a lower state is taken. A trial near the threshold then goes back to about where that state became the lower. The energy that it still gains is added to the outward motion of the kicked atoms and their ligands. A trial ends once the leading atom has turned back, or has come clear, with whatever it carries, by 2.5 Å more than the covalent radii's sum and at least 4 Å, or by 0.8 Å less once it's over the whole slab and pulled by under 0.2 eV/Å. One that does neither in 1.6 ps or 700 steps, or that nears the slab's next image, counts as not leaving. One that is clear counts as leaving if it has energy to spare. That is its kinetic energy along the normal, less the binding that remains and the numerical drift of the total energy, of which a hot molecule, or one with atoms that weren't kicked, is charged only its rise's share. The binding comes from the slab and the fragment calculated apart, each neutral and as it stands. Kicks are tried until one that takes it off and one that doesn't lie within 6%. That assumes that a stronger kick never does less, which can fail where the atom runs into others or can take them with it. Where that seemed likely, a weaker kick was tried too.", "limits": "This is one site and one direction, and counts only the first flight. What leaves is taken to be neutral, and the electrons stay in their lowest state that was found. Their total spin is free to change, which a real flight may be too quick for, and would then cost more. There are no vibrations, which would spread the threshold, and no spin–orbit coupling, which would lower it for a heavy open-shell atom. It isn't the ion energy at which sputtering begins, since an ion passes on only part of its energy, and that has to be turned outwards.", "check_against_measurements": "Three thresholds in r²SCAN were checked against electron-beam damage. A threshold's largest part is the energy to free an atom, which was checked by 24 elements' cohesive energies, without zero-point or spin–orbit terms. In r²SCAN those are a mean of 0.36 eV (6%) off, and the differences between elements 0.51 eV (25%), of which 94% have the right sign. The three thresholds meet the marks that were set beforehand, but those differences miss theirs, of 20%, so a comparison between elemental solids is rough. Si's own cohesive energy is 4.67 eV, 0.2% over its sublimation enthalpy at 298 K (CODATA, 1989). Its bonds to other elements weren't checked.", "slab": "Br₈H₂₄Si₅₆, over 118 Å². The slab was cut from the bulk crystal, with 7 atomic layers and an H-capped back. The lowest 2 layers and their H are held. Of the surface before its modification: The p(2×2) buckling stands in for the real face's closely related c(4×2). The modified layer is the lowest, in r²SCAN+rVV10 in our DFT code, of those that learned potentials proposed after 16,917 trial structures. A plasma leaves a layer that is less ordered, and often thicker. Its lattice is r²SCAN+rVV10's, from our DFT code. Its free atoms were relaxed in r²SCAN in VASP, to a largest force of 0.03 eV/Å.", "threshold_in_r²SCAN": {"eV": 7.15, "between_eV": [6.958, 7.341], "found": "as the middle of those two kicks, to within 2.7%", "the_Si_leaves_just_above_it_as": "SiBr₃(SiH)", "ratio_to_the_frozen_removal_energy": 1.6}, "doubts": ["Some of these results are doubtful; see the notes after them."], "the_kicked_atoms": {"about": "In r²SCAN, before the kick. Bonds are judged by distance, up to 1.25 times the covalent radii's sum, but none is counted between a compound's cations, and only one for an H on a non-metal. Bader's charges scatter by about 0.1 e between like atoms, and divide a bond between the host's own atoms unreliably.", "kicked_mass_Da": 296.9, "depth_of_the_Si_under_the_highest_atom_Å": 3.1, "bonds_to_the_rest_Å": {"Si–Si": [2.36, 2.37]}, "bonds_within_the_group_Å": {"Si–Si": [2.37], "Si–Br": [2.21, 2.21, 2.25], "Si–H": [1.47]}, "Bader_charges_e": {"the_kicked_Si": 0.55, "the_whole_group": -0.15, "mean_of_the_atoms_that_hold_it": {"Si": 0.0}}, "the_slab's_gap_on_these_k_points_eV": 1.8}, "frozen_removal_energy": {"about": "The energy to take the kicked atoms far away with every atom frozen, theirs and the slab's, as single points on the r²SCAN structure. The slab and the free atoms are each neutral, and each the lowest that a few starting spins led to. The other methods start from r²SCAN's electronic states, and only rVV10 has long-range dispersion. Nothing relaxes, so it's more than a desorption energy.", "eV": {"r²SCAN": 4.46, "r²SCAN+rVV10": 5.1, "PBEsol": 4.33, "RPBE": 3.07, "HSE06": 4.19}, "the_methods": "agree that it costs energy", "spread_eV": 2.03, "spread_%_of_r²SCAN's": 45.6, "moments_in_r²SCAN_μB": {"free SiBr₃(SiH)": 0, "the slab that is left": 0.0}}, "trials_in_r²SCAN": [{"kick_eV": 6.537, "outcome": "the Si turned back", "after_fs": 254, "steps_calculated": 118, "drift_of_the_total_energy_%_of_the_kick": -0.8}, {"kick_eV": 6.958, "outcome": "the Si turned back", "kicked_atoms_that_tore_off_the_Si": ["SiHBr₂"], "others_that_flew_clear_and_were_taken_out": ["SiBr₂H, with 0.21 eV along the normal"], "after_fs": 282, "steps_calculated": 137, "highest_rise_of_the_group's_centre_Å": 2.69, "gained_by_changes_of_spin_state_eV": 0.03, "drift_of_the_total_energy_%_of_the_kick": -0.6}, {"kick_eV": 7.341, "outcome": "SiBr₃(SiH) leaves", "after_fs": 652, "steps_calculated": 316, "highest_rise_of_the_group's_centre_Å": 4.11, "kinetic_energy_along_the_normal_eV": 0.13, "binding_that_remains_eV": 0.05, "spare_eV": 0.08, "gained_by_changes_of_spin_state_eV": 0.06, "drift_of_the_total_energy_%_of_the_kick": -0.1}, {"kick_eV": 7.745, "outcome": "SiBr₃(SiH) leaves", "after_fs": 413, "steps_calculated": 203, "highest_rise_of_the_group's_centre_Å": 3.87, "kinetic_energy_along_the_normal_eV": 0.36, "binding_that_remains_eV": 0.09, "spare_eV": 0.26, "gained_by_changes_of_spin_state_eV": 0.06, "drift_of_the_total_energy_%_of_the_kick": 0.3}, {"kick_eV": 8.171, "outcome": "SiBr₃(SiH) leaves", "after_fs": 329, "steps_calculated": 164, "highest_rise_of_the_group's_centre_Å": 3.72, "drift_of_the_total_energy_%_of_the_kick": 0.1}], "the_slowest_flight_that_left": {"about": "In r²SCAN, after the kick of 7.341 eV. The rise, the kinetic energy and the pull are along the normal, for the centre of mass of the kicked atoms with any ligands that hung on them, less any that have broken away. Their moment is that within the PAW spheres, which hold only part of it.", "columns": ["fs", "rise_Å", "kinetic_energy_eV", "the_cell's_potential_energy_eV", "pull_back_eV_per_Å", "moment_μB"], "rows": [[24.99, 0.53, 6.5, 0.63, 2.58, 0.0], [49.19, 1.01, 5.2, 1.6, 2.83, 0.0], [79.99, 1.53, 3.69, 3.13, 3.06, 0.0], [115.19, 2.01, 2.13, 4.79, 3.29, 0.0], [172.39, 2.51, 0.57, 6.17, 2.62, 0.0], [293.39, 3.01, 0.18, 5.53, 0.16, 0.0], [453.15, 3.5, 0.13, 5.35, 0.07, 0.0], [614.63, 4.0, 0.14, 5.38, 0.07, 0.0]], "hardest_pull_eV_per_Å": 3.33, "at_a_rise_of_Å": 1.9, "as_SiBr₃(SiH)_comes_clear": {"angle_from_the_normal_deg": 14, "kinetic_energy_of_its_sideways_motion_eV": 0.01, "kinetic_energy_of_its_rotation_and_vibration_eV": 0.75, "kinetic_energy_of_the_slab_eV": 0.41, "largest_move_of_an_atom_of_the_slab_Å": 0.54}}, "tests_of_the_method": {"The frozen removal energy in r²SCAN on a Γ-centred 3×3 mesh": {"eV": 4.45, "difference_eV": 0.0, "difference_%": -0.1}}, "structure": {"about": "In Å, with atoms counted from 0.", "cell": [[10.872, 0.0, 0.0], [0.0, 10.872, 0.0], [0.0, 0.0, 26.2]], "symbols": ["Si", "Si", "Si", "Si", "Si", "Si", "Si", "Si", "Si", "Si", "Si", "Si", "Si", "Si", "Si", "Si", "H", "H", "H", "H", "H", "H", "H", "H", "H", "H", "H", "H", "H", "H", "H", "H", "Si", "Si", "Si", "Si", "Si", "Si", "Si", "Si", "Si", "Si", "Si", "Si", "Si", "Si", "Si", "Si", "Si", "Si", "Si", "Si", "Br", "H", "Br", "Br", "H", "H", "H", "Br", "Si", "Si", "Si", "Si", "Si", "Si", "Si", "Si", "Si", "Si", "Si", "Si", "Si", "Si", "Si", "Si", "Si", "Si", "Si", "Si", "H", "Br", "Br", "H", "H", "H", "Br", "Br"], "positions": [[5.436, 5.436, 2.928], [8.154, 8.154, 2.928], [5.436, 0.0, 2.928], [8.154, 2.718, 2.928], [0.0, 5.436, 2.928], [2.718, 8.154, 2.928], [0.0, 0.0, 2.928], [2.718, 2.718, 2.928], [9.513, 6.795, 4.287], [1.359, 9.513, 4.287], [9.513, 1.359, 4.287], [1.359, 4.077, 4.287], [4.077, 6.795, 4.287], [6.795, 9.513, 4.287], [4.077, 1.359, 4.287], [6.795, 4.077, 4.287], [4.622, 4.638, 2.007], [6.25, 6.233, 2.007], [7.356, 7.339, 2.007], [8.951, 8.968, 2.007], [4.644, 10.056, 2.0], [6.227, 0.815, 2.0], [7.338, 1.927, 2.0], [8.969, 3.509, 2.0], [0.791, 6.251, 2.0], [10.08, 4.62, 2.0], [3.533, 8.945, 2.0], [1.903, 7.362, 2.0], [0.814, 0.798, 2.007], [10.057, 10.074, 2.007], [1.92, 1.904, 2.007], [3.515, 3.532, 2.007], [8.179, 5.412, 5.645], [0.01, 8.143, 5.653], [8.146, 0.008, 5.637], [10.846, 2.744, 5.641], [1.375, 6.789, 7.042], [4.08, 9.509, 7.091], [1.355, 1.359, 6.909], [4.066, 4.085, 6.969], [0.037, 5.445, 8.453], [2.715, 8.122, 8.467], [0.02, 0.028, 8.267], [2.68, 2.699, 8.266], [4.142, 6.715, 9.753], [6.871, 9.459, 9.753], [4.071, 1.463, 9.667], [6.681, 4.074, 9.687], [3.218, 4.935, 10.99], [5.535, 8.06, 11.11], [1.208, 1.572, 12.919], [4.93, 3.203, 10.933], [2.107, 3.134, 14.208], [3.226, 0.7, 10.601], [0.269, 7.81, 12.864], [9.613, 3.922, 12.351], [2.279, 0.611, 12.6], [1.979, -0.507, 10.639], [2.788, 5.366, 12.335], [-0.299, 0.501, 14.134], [13.614, -0.024, 5.645], [5.446, 2.708, 5.654], [13.582, -5.427, 5.637], [16.281, -2.692, 5.641], [6.811, 1.352, 7.042], [9.515, 4.073, 7.091], [6.79, -4.077, 6.909], [9.502, -1.351, 6.97], [5.474, 0.009, 8.453], [8.151, 2.686, 8.467], [5.456, -5.408, 8.267], [8.115, -2.736, 8.265], [9.578, 1.278, 9.754], [12.306, 4.024, 9.752], [9.505, -3.973, 9.667], [12.117, -1.361, 9.687], [8.655, -0.501, 10.992], [10.97, 2.625, 11.109], [6.639, -3.87, 12.921], [10.366, -2.234, 10.932], [8.661, -4.734, 10.603], [5.123, 5.949, 14.141], [15.052, -1.51, 12.351], [7.7, -4.841, 12.601], [7.416, -5.943, 10.637], [8.224, -0.069, 12.336], [7.551, -2.312, 14.204], [5.699, 2.382, 12.869]], "held_atoms": [0, 1, 2, 3, 4, 5, 6, 7, 8, 9, 10, 11, 12, 13, 14, 15, 16, 17, 18, 19, 20, 21, 22, 23, 24, 25, 26, 27, 28, 29, 30, 31], "kicked_atoms": [49, 78, 81, 83, 86, 82], "direction_of_the_kick": [0, 0, 1], "moves_of_over_0.2_Å_by_the_end_of_the_trial_at_7.341_eV": {"Si 41": [0.0, 0.04, 0.2], "Si 44": [0.3, 0.38, 0.23], "Si 45": [-0.38, -0.3, 0.24], "Si 48": [0.13, 0.23, 0.11], "Si 49": [0.94, -1.78, 5.18], "Si 50": [-0.14, 0.11, -0.12], "Br 52": [-0.09, 0.2, -0.32], "H 53": [-0.06, 0.1, 0.19], "Br 54": [-0.39, 0.03, 0.15], "Br 55": [-0.14, 0.17, -0.26], "H 58": [0.19, 0.15, 0.15], "Br 59": [-0.29, 0.23, -0.24], "Si 68": [-0.05, -0.01, 0.21], "Si 72": [-0.19, -0.03, 0.06], "Si 76": [-0.22, -0.13, 0.11], "Si 78": [-0.09, 0.17, 5.9], "Br 81": [-0.86, 0.34, 4.5], "Br 82": [1.87, -1.61, 2.43], "H 83": [-0.49, 0.79, 7.51], "H 85": [-0.13, -0.2, 0.16], "Br 86": [-0.4, 0.96, 4.36], "Br 87": [0.05, 0.43, 0.13]}}, "notes_on_the_results": {"doubts": ["A kick of 6.958 eV already tears SiHBr₂ off the Si, which stays. So the kick that the Si needs doesn't show how strongly it's held."]}, "run_times": ["r²SCAN relaxation in VASP (88 atoms): 302 s on 32 vCPUs (AMD EPYC).", "single point in VASP (r²SCAN), 7 runs (82 to 88 atoms): 89 to 940 s each on 32 vCPUs (AMD EPYC, Intel Xeon).", "single points of a free atom or molecule in VASP, in several spin states (r²SCAN), 4 runs (6 atoms): 65 to 116 s each on 16 vCPUs (AMD EPYC, Intel Xeon).", "a leg of a r²SCAN trajectory in VASP, 17 runs (88 atoms): 1,015 to 6,390 s each on 32 vCPUs (AMD EPYC, Intel Xeon).", "single points in VASP (r²SCAN, r²SCAN+rVV10, PBEsol, RPBE), 2 runs (82 to 88 atoms): 222 to 489 s each on 32 vCPUs (AMD EPYC).", "single points of a free atom or molecule in VASP, in several spin states (r²SCAN, r²SCAN+rVV10, PBEsol, RPBE) (6 atoms): 122 s on 16 vCPUs (Intel Xeon).", "r²SCAN single point in VASP, with Bader's charges by critic2 (88 atoms): 89 s on 32 vCPUs (AMD EPYC).", "single points in VASP (r²SCAN, HSE06), 2 runs (82 to 88 atoms): 629 to 1,179 s each on 32 vCPUs (AMD EPYC, Intel Xeon).", "single points of a free atom or molecule in VASP, in several spin states (r²SCAN, HSE06) (6 atoms): 131 s on 16 vCPUs (AMD EPYC)."]}